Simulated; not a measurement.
{"formula": "Sr3Fe2SnO9", "space_group": "P-3m1", "property": "magnetic moments under pressure", "method": {"name": "r²SCAN+U (U = 2.5 eV on Fe), from cells of slightly less and more volume with the shape and atoms relaxed, at 0 K", "program": "dft", "known_error": "In our tests of r²SCAN on three strongly magnetic metals, the net moment's fall with pressure was within 12% of the measured one in two of them, but three times too small in YFe₂, and in 29 crystals whose d ln m/d ln V was 1 or more, another meta-GGA found no magnetic order in half, and typically differed by a factor of two in the rest."}, "notes": ["The values leave out spin–orbit coupling.", "The remaining notes are on the crystal's structure and ground state.", "r²SCAN+U can choose the wrong magnetic order, or give one to a crystal that really has none."], "caution": "The crystal's structure or ground state is in some doubt; see the notes after the results.", "values": {"log_moment_slope_with_log_volume": 0.33, "hydrostatic_bulk_modulus_GPa": 158}, "structure": {"cell": {"a": 5.551, "c": 6.795}, "sites": [["Sr", "1a", 0, 0, 0], ["Sr", "2d", "1/3", "2/3", 0.3262], ["Fe", "2d", "1/3", "2/3", 0.837], ["Sn", "1b", 0, 0, 0.5], ["O", "3e", 0.5, 0, 0], ["O", "6i", 0.1706, 0.8294, 0.6744]], "relaxed_in": "r²SCAN+U (U = 2.5 eV on Fe)", "starting_structure": "a calculated one from the Alexandria database"}, "ground_state": {"method": "r²SCAN+U", "program": "dft", "energy_above_hull_meV_per_atom": 38, "magnetic_order": "ferromagnetic"}, "notes_on_the_results": {"notes": ["With 2% less and more volume (steps of 0.02 in ln V), and the shape and atoms relaxed, in the same magnetic order, the pressure changes by +3.34 and −3.00 GPa, which is a bulk modulus of 158 GPa. Each 1% of volume changes a by 0.33% and c by 0.34%.", "The integral of the spin density's size, which is 0.58 μB per atom, changes by −0.58% when squeezed and by +0.74% when stretched, so d ln m/d ln V is 0.33. The net moment changes by −0.001 and +0.023 μB per formula unit.", "The remaining notes are on the crystal's structure and ground state.", "The Fe ions lie on a symmetry axis and, by a rough count from the net moment, may have their d level partly filled, and no run started from a Jahn–Teller distortion that alternates from ion to ion. So r²SCAN+U could have missed a gap that needs such a distortion, or an order of the orbitals or charges.", "The crystal comes out as a metal with its U, which suits insulators: a U favours moments, and an order of charges or orbitals that would open a gap can be missed."]}, "run_times": {"this_property": ["r²SCAN+U relaxation in a fixed cell, 5 runs (15 atoms, 486 k-points, spin-polarised): from 17 s (1 step) to 38 s (5 steps) on 16 vCPUs (AMD EPYC), summing to 2.5 min."]}}